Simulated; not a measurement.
{"material": "ZrO2 with Al on 12.5% of the cation sites and compensating vacancies on 3.12% of the O sites, with the dopants filling adjacent cation planes in turn, normal to the polar phase's c axis, stress-free", "series": ["ZrO2 with 4 Al on cation sites and 2 anion vacancies, in a cell of 32 formula units, stress-free: the dopants' arrangement changes", "ZrO2 with 2n Al on cation sites and n anion vacancies, in a cell of 32 formula units, with the dopants filling adjacent cation planes in turn, normal to the polar phase's c axis, stress-free: the number n changes", "ZrO2 with 4 X on cation sites and 2 anion vacancies, in a cell of 32 formula units, with the dopants filling adjacent cation planes in turn, normal to the polar phase's c axis, stress-free: the element X changes"], "method": "Plane-wave PAW DFT in our DFT code, with static nuclei, in a neutral periodic cell of 32 formula units, Zr28Al4O62. Structures were searched with the learned potential PET-MAD, which also proposed the steps, and relaxed on r²SCAN+rVV10's forces at the k-point (¼, ¼, ¼). Values in r²SCAN, PBEsol and LDA are each relaxed again in that functional, on its own lattice, and HSE06's are single points on the r²SCAN+rVV10 structures. Energies, gaps and charges are taken on four k-points that include Γ, after a search for lower electronic states, which also tries spin in the main method, and in the others if the gap is narrow. A gap is between the last filled and the first empty level there, a defect's included. The smooth cutoff is centred at 570 eV, or 510 eV in HSE06. The cell's edges are free and its angles held. The polar phase's long axis is a, its polar and spacer layers alternate along b, and its polar axis is c. Space groups are those of the pure oxides. The starting state was tested for a plateau by relaxing its atoms further, towards 0.001 eV/Å, and then its cell if they moved, and any fall of over 0.5 meV per formula unit was kept. The reversed states and any minimum on a route weren't tested so. Coordinations are Hoppe's effective ones, with their weighted bond lengths. The dopants' and vacancies' sites aren't searched again in the reversed state, so it can differ in energy. Uniform reversal is a climbing elastic band on which the rows of anions along c are held in step, as is the ions' net shift along a and b. The atoms are otherwise free. A barrier is its top over the starting state. That top wasn't tested for a second unstable direction, so a lower way may lie beside it. The polarisation is half the charge that a reversal moves along c, by Berry phases. Those phases, and the images' and the reversed state's energies, are at (¼, ¼, ¼). The steepest slope is the field along c at which the band's own path would run downhill throughout. Nothing is relaxed in a field, so it only estimates the intrinsic coercive field. Real films switch by nuclei and moving walls, at lower fields. The free path holds no atoms, and its barrier depends on the cell's size. It was searched with PET-MAD, on which its way between the saddles rests. The other methods have only the saddle that is highest in the main one.", "known_errors": ["The checks against measurements give mean differences, for r²SCAN+rVV10 unless another method is named. Our marks were set beforehand. A value's is in brackets, and changes between compositions or stresses have to be within 50% of their size, with 80% going the right way.", "The polarisation by the tetragonal route, against spontaneous ones inferred from Y-doped HfO2 films: 12% off on 3 values (mark 20%). This met our marks.", "That polarisation, against √3 times the remanent one of (111) HfO2 films with Ce, Y or Zr: 2.1 times as large on 5 values (mark 20%); the changes are 46% off; 2 of 2 go the right way. This missed our marks. A remanent value counts only the part of a film that is polar and switches.", "The steepest slope of a uniform reversal's energy against its polarisation, on the route where it's least, against the coercive fields along c of (111) HfO2 films with Ce, Y or Zr: 7.7 times as large on 5 values (mark 50%). This missed our marks. Films switch by nuclei and moving walls.", "Barriers have no measured values. Other dopants weren't checked, nor the effects of vacancies or strain.", "VASP's r²SCAN+rVV10 differs by 4% on 22 barriers (of 74 meV per formula unit on average).", "In undoped crystals, on 24 barriers (of 106 meV per formula unit on average), the differences from the RPA are 5% for r²SCAN+rVV10, 7% for r²SCAN, 5% for PBEsol, 9% for LDA and 12% for HSE06.", "The free path is searched twice, the second time harder, and the lower sound one is kept. ", "Our DFT code warns that the Berry phases' mesh is coarse, but 2×2×4 k-points changed 15 polarisations by 0.3% at most.", "Another quasi-random arrangement of the dopants changed 48 uniform barriers by 11% on average, and 37 meV per formula unit at most."], "doubts": ["Some of these results are doubtful; see the notes after them."], "starting_state": {"r²SCAN+rVV10": {"a_b_c_A": [5.251, 5.036, 5.047], "volume_per_cation_site_A3": 33.36, "by_element": {"Al": {"coordination": 4.5, "bond_A": 1.844, "bader_charge_e": 2.58}, "Zr": {"coordination": 6.4, "bond_A": 2.134, "bader_charge_e": 2.69}, "O": {"coordination": 3.1, "bond_A": 2.085, "bader_charge_e": -1.38}}, "mean_anion_shifts_from_fluorite_A": {"tetragonal_along_a": 0.362, "polar_along_c": 0.2, "antipolar_along_c": 0.222}}, "gap_eV": {"r²SCAN+rVV10": 4.13, "HSE06": 5.3}}, "uniform_reversal": {"by the tetragonal structure": {"motion": "The threefold oxygens go back through their fluorite sites, and the same layers end polar.", "no_band_to_a_reversed_state": "In r²SCAN+rVV10 the reversed state relaxed to a structure nearer to the tetragonal phase. It ended 0.25 Å rms from the pure tetragonal phase, with 1 atom over 0.7 Å from its sites, and 14% of the way to the polar phase.", "r²SCAN+rVV10": {"tetragonal_minimum": "yes", "anions'_mean_travel_against_the_cations_A": 0.188, "effective_charge_of_an_anion_over_that_travel_e": -1.94, "images": {"charge_switched_uC_per_cm2": [0.0, 4.6, 10.0, 16.6, 22.1, 27.8, 34.0], "largest_force_left_eV_per_A": 0.04}}, "top": {"r²SCAN+rVV10": {"a_b_c_A": [5.221, 5.061, 5.046], "volume_per_cation_site_A3": 33.33, "by_element": {"Al": {"coordination": 4.2, "bond_A": 1.814, "bader_charge_e": 2.58}, "Zr": {"coordination": 6.3, "bond_A": 2.135, "bader_charge_e": 2.69}, "O": {"coordination": 2.9, "bond_A": 2.074, "bader_charge_e": -1.38}}, "mean_anion_shifts_from_fluorite_A": {"tetragonal_along_a": 0.327, "polar_along_c": 0.104, "antipolar_along_c": 0.116}}, "gap_eV": {"r²SCAN+rVV10": 4.13, "HSE06": 5.3}}}, "with the layers changing roles": {"motion": "The spacer layers turn polar as the polar ones turn into spacers. Halfway is the Pbcn structure, or the tetragonal one where the antipolar shift vanishes.", "no_band_to_a_reversed_state": "In r²SCAN+rVV10 the reversed state relaxed to a structure nearer to the tetragonal phase. It ended 0.23 Å rms from the pure tetragonal phase, with 1 atom over 0.7 Å from its sites, and 18% of the way to the polar phase."}, "across the cation planes": {"motion": "The threefold oxygens go on through a plane of cations, by the Pbcm structure. That moves charge the opposite way to the other two routes.", "polarisation_uC_per_cm2": {"r²SCAN+rVV10": 75.1, "r²SCAN": 76.2, "PBEsol": 74.0, "LDA": 74.2}, "steepest_slope_as_a_field_there_and_back_MV_per_cm": {"r²SCAN+rVV10": [14.5, 14.5], "r²SCAN": [15.5, 15.5], "PBEsol": [13.1, 13.1], "LDA": [13.5, 13.5]}, "r²SCAN+rVV10": {"anions'_mean_travel_against_the_cations_A": 0.821, "effective_charge_of_an_anion_over_that_travel_e": -1.97, "images": {"charge_switched_uC_per_cm2": [0.0, 7.5, 17.4, 30.1, 43.4, 58.2, 75.1, 92.1, 106.9, 120.2, 132.9, 142.7, 150.2], "largest_force_left_eV_per_A": 0.03}}, "top": {"r²SCAN+rVV10": {"a_b_c_A": [5.213, 4.943, 5.071], "volume_per_cation_site_A3": 32.67, "by_element": {"Al": {"coordination": 4.9, "bond_A": 1.87, "bader_charge_e": 2.58}, "Zr": {"coordination": 6.2, "bond_A": 2.129, "bader_charge_e": 2.67}, "O": {"coordination": 3.0, "bond_A": 2.074, "bader_charge_e": -1.37}}, "mean_anion_shifts_from_fluorite_A": {"tetragonal_along_a": 0.339, "polar_along_c": 0.613, "antipolar_along_c": 0.613}}, "gap_eV": {"r²SCAN+rVV10": 4.08, "HSE06": 5.12}}}}, "lowest_free_path_found": {"search": "PET-MAD relaxed 2 paths, towards 1 reversed state. The one that was kept, by its r²SCAN+rVV10 top, began as the route across the cation planes, taken by single rows of oxygen. It has 9 high summits in PET-MAD, of which r²SCAN+rVV10 refined 1.", "r²SCAN+rVV10": {"barrier_eV_per_cell": 2.01, "barrier_over_the_lowest_uniform_one": 0.67, "rows_of_oxygen_at_the_top": {"under a fifth of the way": 1, "on their way": 3, "over four fifths of the way": 4}}, "top": {"r²SCAN+rVV10": {"a_b_c_A": [5.19, 4.998, 5.073], "volume_per_cation_site_A3": 32.9, "by_element": {"Al": {"coordination": 4.9, "bond_A": 1.902, "bader_charge_e": 2.59}, "Zr": {"coordination": 6.6, "bond_A": 2.138, "bader_charge_e": 2.68}, "O": {"coordination": 3.2, "bond_A": 2.099, "bader_charge_e": -1.38}}, "mean_anion_shifts_from_fluorite_A": {"tetragonal_along_a": 0.294, "polar_along_c": 0.695, "antipolar_along_c": 0.694}}, "gap_eV": {"r²SCAN+rVV10": 4.26, "HSE06": 5.39}}}, "r²SCAN+rVV10_structure_at_the_top_across_the_cation_planes": {"cell_A": [[10.426, 0.0, 0.0], [0.0, 9.887, 0.0], [0.0, 0.0, 10.143]], "fractional_positions": {"Al": "0.0295 0.0642 0.9732; 0.4865 0.5351 0.9733; 0.7799 0.1913 0.9731; 0.7350 0.6966 0.9732", "Zr": "0.0239 0.0019 0.4732; 0.9831 0.2372 0.2311; 0.9831 0.2372 0.7153; 0.9953 0.5103 0.9732; 0.0176 0.5115 0.4732; 0.9834 0.7411 0.2364; 0.9835 0.7411 0.7100; 0.2344 0.0177 0.2178; 0.2345 0.0176 0.7285; 0.2835 0.2542 0.9732; 0.2678 0.2360 0.4733; 0.2303 0.5107 0.2110; 0.2303 0.5108 0.7351; 0.2495 0.7543 0.9732; 0.2685 0.7335 0.4729; 0.5357 0.9943 0.9732; 0.5125 0.0171 0.4730; 0.4948 0.2382 0.2146; 0.4948 0.2382 0.7316; 0.5145 0.5079 0.4732; 0.4829 0.7353 0.2107; 0.4830 0.7350 0.7359; 0.7418 0.0094 0.2272; 0.7417 0.0093 0.7190; 0.7686 0.2450 0.4732; 0.7327 0.5106 0.2369; 0.7328 0.5106 0.7094; 0.7646 0.7470 0.4732", "O": "0.1245 0.1587 0.0949; 0.1272 0.1550 0.3475; 0.1272 0.1549 0.5989; 0.1246 0.1587 0.8515; 0.0437 0.4276 0.2056; 0.1952 0.4218 0.4733; 0.0438 0.4276 0.7404; 0.1770 0.4266 0.9732; 0.1089 0.6559 0.0957; 0.1261 0.6450 0.3470; 0.1261 0.6452 0.5994; 0.1089 0.6558 0.8507; 0.0553 0.9268 0.2534; 0.2054 0.9260 0.4732; 0.0554 0.9267 0.6928; 0.1333 0.9202 0.9731; 0.3814 0.0999 0.0911; 0.3751 0.1031 0.3416; 0.3752 0.1029 0.6046; 0.3815 0.1000 0.8551; 0.3079 0.3267 0.1984; 0.4421 0.3216 0.4734; 0.3079 0.3267 0.7477; 0.4635 0.3548 0.9732; 0.3650 0.5998 0.0915; 0.3708 0.6035 0.3429; 0.3709 0.6040 0.6033; 0.3650 0.5997 0.8548; 0.2999 0.8290 0.1969; 0.4418 0.8301 0.4722; 0.3000 0.8291 0.7500; 0.4395 0.8193 0.9734; 0.6441 0.1495 0.0912; 0.6235 0.1468 0.3459; 0.6235 0.1468 0.6005; 0.6441 0.1494 0.8552; 0.5537 0.4223 0.2553; 0.6988 0.4378 0.4732; 0.5538 0.4224 0.6911; 0.6108 0.6167 0.0890; 0.6207 0.6575 0.3456; 0.6207 0.6576 0.6008; 0.6108 0.6167 0.8574; 0.5577 0.9230 0.1995; 0.6885 0.9309 0.4733; 0.5576 0.9227 0.7468; 0.7079 0.8778 0.9731; 0.8868 0.0971 0.0926; 0.8758 0.0972 0.3519; 0.8758 0.0972 0.5944; 0.8868 0.0971 0.8537; 0.8018 0.3234 0.2568; 0.9522 0.3226 0.4731; 0.8018 0.3234 0.6896; 0.8671 0.3489 0.9732; 0.8554 0.6237 0.0943; 0.8762 0.5961 0.3496; 0.8762 0.5962 0.5967; 0.8554 0.6236 0.8520; 0.8042 0.8259 0.2592; 0.9530 0.8129 0.4731; 0.8043 0.8259 0.6872"}}, "notes_on_the_results": {"doubts": ["The cell that is listed as the polar phase is strongly distorted, and lies 25% of the way to the tetragonal phase. The other energies count from it.", "In LDA no saddle was found near the free path's top, so it has no value there."]}, "run_times": ["tighter r²SCAN+rVV10 relaxations of the phases in our DFT code, 4 runs (94 atoms): 43 to 122 s each on 8 vCPUs (AMD EPYC 9755, Intel Xeon 6975P-C).", "one route's r²SCAN+rVV10 relaxations and elastic bands in our DFT code, with starts and steps from PET-MAD, 3 runs (94 atoms): 292 to 959 s each on 8 vCPUs (AMD EPYC 9755, Intel Xeon 6975P-C).", "a search for paths with PET-MAD, and its r²SCAN+rVV10 saddles in our DFT code, 2 runs (94 atoms): 601 to 1,005 s each on 16 vCPUs (Intel Xeon 6975P-C, Intel Xeon Platinum 8259CL).", "r²SCAN+rVV10 single points in our DFT code, with a search for lower electronic states and Bader charges (94 atoms): 1,256 s on 8 vCPUs (AMD EPYC 9755).", "the phases, bands and saddle relaxed again in r²SCAN, in our DFT code, with steps from PET-MAD (94 atoms): 695 s on 8 vCPUs (AMD EPYC 9755).", "tighter r²SCAN relaxations of the phases in our DFT code (94 atoms): 227 s on 8 vCPUs (AMD EPYC 9755).", "r²SCAN single points in our DFT code, with a search for lower electronic states (94 atoms): 402 s on 8 vCPUs (AMD EPYC 9755).", "the phases, bands and saddle relaxed again in PBEsol, in our DFT code, with steps from PET-MAD (94 atoms): 448 s on 8 vCPUs (AMD EPYC 9755).", "tighter PBEsol relaxations of the phases in our DFT code (94 atoms): 261 s on 8 vCPUs (Intel Xeon 6975P-C).", "PBEsol single points in our DFT code, with a search for lower electronic states (94 atoms): 132 s on 8 vCPUs (AMD EPYC 9755).", "the phases, bands and saddle relaxed again in LDA, in our DFT code, with steps from PET-MAD (94 atoms): 748 s on 8 vCPUs (AMD EPYC 9755).", "tighter LDA relaxations of the phases in our DFT code (94 atoms): 163 s on 8 vCPUs (AMD EPYC 9755).", "LDA single points in our DFT code, with a search for lower electronic states (94 atoms): 70 s on 8 vCPUs (AMD EPYC 9755).", "HSE06 single points in our DFT code, with a search for lower electronic states (94 atoms): 44 s on one H100.", "r²SCAN+rVV10 single points in our DFT code, with a search for lower electronic states and Berry phases (94 atoms): 940 s on 8 vCPUs (AMD EPYC 9755).", "r²SCAN single points in our DFT code, with a search for lower electronic states and Berry phases (94 atoms): 642 s on 8 vCPUs (AMD EPYC 9755).", "PBEsol single points in our DFT code, with a search for lower electronic states and Berry phases (94 atoms): 146 s on 8 vCPUs (AMD EPYC 9755).", "LDA single points in our DFT code, with a search for lower electronic states and Berry phases (94 atoms): 221 s on 8 vCPUs (AMD EPYC 9755)."]}